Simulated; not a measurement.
{"formula": "CsNaZrCl6", "space_group": "P-31c", "property": "refractive index and optical absorption", "method": {"name": "r²SCAN+rVV10 by independent particles, moved to HSE06's gap, without excitons, local fields, phonons or spin–orbit coupling", "program": "dft", "known_error": "In our tests on 54 crystals with direct gaps over 1.2 eV, it missed the refractive index measured below the gap by 3% on average, while Abbe numbers were about a quarter too high, and absorption near the edge was often only half the measured."}, "notes": ["The onsets rest on HSE06's gap, which is too narrow in such halides, and leave out excitons, which lower a real edge and so take back part of that error. In our tests on five, that gap lay from 1.5 eV under the measured edge of absorption to 0.3 above it.", "The remaining notes are on the crystal's structure and ground state.", "The gap of a halide in r²SCAN+rVV10 is typically 25 to 35% too narrow, by our tests."], "structure": {"cell": {"a": 6.884, "c": 14.897}, "sites": [["Cs", "2b", 0, 0, 0], ["Na", "2c", "1/3", "2/3", 0.25], ["Zr", "2d", "2/3", "1/3", 0.25], ["Cl", "12i", 0.0301, 0.3864, 0.653]], "relaxed_in": "r²SCAN+rVV10", "starting_structure": "a calculated one from the Alexandria database"}, "values": {"refractive_index_at_long_wavelengths": 1.65, "electronic_permittivity": 2.74, "refractive_index_at_589_nm": 1.69, "refractive_index_at_589_nm_by_polarisation": {"across c": 1.68, "along c": 1.69}, "birefringence_at_long_wavelengths": 0.006, "birefringence_at_589_nm": 0.006, "abbe_number": 29, "onset_of_direct_absorption_at_1_per_μm_eV": 5.23, "onset_above_band_gap_eV": 0.03, "onset_of_direct_absorption_at_10_per_μm_eV": 5.37, "direct_absorption_at_589_nm_per_μm": 0, "efficiency_of_an_ideal_solar_cell_0.5_μm_thick_by_direct_absorption_percent": 0.0}, "ground_state": {"method": "r²SCAN+rVV10", "program": "dft", "energy_above_hull_meV_per_atom": 49, "magnetic_order": "none"}, "notes_on_the_results": {"notes": ["Every transition is moved up by 0.92 eV, which makes the least direct gap 5.20 eV, as in HSE06. That is also its band gap.", "The transition across r²SCAN+rVV10's least direct gap, at M, is weak: its Kane energy 2|p|²/m is 0.04 eV, as a mean over polarisations (0.06 across c and 0.00 along c). The first transition at that point whose mean Kane energy is 1 eV or more lies 0.42 eV higher.", "The polarisations' onsets lie close together: their spread, from where one reaches 1 per μm to where all do, is 0.03 eV.", "Up to 12 eV, the mean ε₂, smoothed by 0.1 eV, has 5 peaks, of which the lowest in energy and the most prominent are 6.8 at 5.8 eV, 3.5 at 8.0 eV, 3.9 at 8.9 eV and 2.3 at 10.9 eV."]}, "run_times": {"this_property": ["HSE06 single point with band energies (18 atoms, 12 k-points, bands at 2 k-points): 38 s on 16 vCPUs (Intel Xeon).", "r²SCAN+rVV10 single point with independent-particle optics (18 atoms, 32 k-points, 187 bands, k·p interpolation between the k-points): 71 s on 4 vCPUs (Intel Xeon).", "r²SCAN+rVV10 single point with independent-particle optics (18 atoms, 32 k-points, 1 k-point for the optics, 60 empty bands): 67 s on 4 vCPUs (Intel Xeon).", "Together these used 19 vCPU-minutes."]}}